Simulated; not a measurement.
{"material": "amorphous Si₀.₇Ti₀.₃O₂ on GaN", "family": "amorphous insulators on GaN and silicon carbide", "design": {"channel": "GaN", "host": "Si", "guest": "Ti", "share": 0.3, "nitrogen": 0}, "what": "one periodic stack of amorphous Si₀.₇Ti₀.₃O₂ and GaN(0001), with two interfaces", "formula": "Ga120Ti12H18N120O89Si28", "method": "Quenched from the melt with the learned potential PET-MAD, and partly relaxed in r²SCAN with the channel's inner planes held. The barriers use this stack's line-up, HSE06 edges for the channel, and dielectric-dependent PBE0 edges for the vibrating glass. The channel is two mirrored halves, whose backs are capped with hydrogen and face each other across a gap.", "check_against_measurements": {"summary": "Barriers for holes were compared with 18 photoemission values from three groups, mostly of simple oxides on GaN. A change of insulator within one group's values was 0.63 eV off, against 1.03 eV for predicting no change, but among the metal oxides alone it was hardly better than predicting no change. Barriers for electrons failed the same check (1.6 eV off, no better than no change), and oxynitrides, the interface's own dipole and the other properties are unchecked.", "properties": {"barrier for holes": {"bar": "missed, with an error in a change of 0.63 eV, where 0.5 was allowed and predicting no change gives 1.03", "least_change_taken_as_resolved": "0.65 eV"}}, "failed": {"barrier for electrons": "an error in a change of 1.63 eV, against a bar of 0.50 and 1.60 for predicting no change"}}, "known_limit": "Against 12 measured cases on GaN and SiC, ten of this method's conduction edges were within about 0.8 eV, as often high as low. MgO's was about 3 eV too low, and that of an oxide of Al and Ti 1.5 eV too high. So a change in the barrier for electrons between insulators was no better than predicting none.", "caveats": ["By our own rule, a cell is partly crystallised if its cations' strongest Bragg peak is over half a perfect crystal's. Glassy ones have 0.15 to 0.4 of it, and some lie between.", "The hybrid's gaps of these glasses can miss those of real films by about 2 eV either way. Silica's is 9.9 eV against a measured 8.9 (Afanas'ev and Stesmans, 2000), and MgO's barriers on GaN are 2.3 eV for holes and 0.1 for electrons, against a measured 1.2 and 2.8 (Supardan and colleagues, 2019)."], "against_photoemission": "This very pair wasn't compared. In the check's SiO₂ on GaN, the barrier for holes is within 0.1 eV of the median of 2 series of measurements (whose values span 1.2 eV). This design may miss by another amount.", "quench_ps": 13.8, "partly_crystallised": false, "strongest_bragg_peak_of_the_cations": 0.244, "barriers_ev": {"electrons": 1.354, "holes": 2.703}, "r2scan_gap_at_one_k_point_ev": 1.941, "largest_force_left_ev_angstrom": 0.123, "structure_from_learned_potential": {"lattice_angstrom": [[9.567, 5.524, 0.0], [-9.567, 5.524, 0.0], [0.0, 0.0, 48.301]], "sites_fractional": [["Ga", 0.9978, 0.5076, 0.5821], ["Ga", 0.1696, 0.8414, 0.579], ["Ga", 0.0048, 0.0038, 0.5813], ["Ga", 0.1642, 0.3346, 0.5809], ["Ga", 0.328, 0.6649, 0.5831], ["Ga", 0.3311, 0.1768, 0.5809], ["Ga", 0.5009, 0.503, 0.5796], ["Ga", 0.6654, 0.8354, 0.5826], ["Ga", 0.4964, 0.9986, 0.5803], ["Ga", 0.6609, 0.3325, 0.5805], ["Ga", 0.8316, 0.67, 0.5785], ["Ga", 0.8355, 0.1697, 0.5747], ["N", 0.1664, 0.6708, 0.5678], ["N", 0.3348, 0.0096, 0.5675], ["N", 0.1643, 0.1701, 0.5658], ["N", 0.3315, 0.5014, 0.5683], ["N", 0.4971, 0.83, 0.5684], ["N", 0.4991, 0.3369, 0.5665], ["N", 0.6668, 0.6732, 0.567], ["N", 0.8341, 0.001, 0.5684], ["N", 0.6655, 0.1649, 0.5675], ["N", 0.8281, 0.4986, 0.5676], ["N", 0.0017, 0.8377, 0.5665], ["N", 0.9987, 0.3416, 0.5679], ["Ga", 0.1672, 0.6671, 0.5275], ["Ga", 0.3333, 0.0019, 0.5271], ["Ga", 0.1666, 0.1669, 0.5267], ["Ga", 0.3331, 0.5004, 0.5277], ["Ga", 0.4993, 0.8317, 0.5279], ["Ga", 0.4993, 0.3335, 0.5268], ["Ga", 0.6665, 0.6677, 0.5269], ["Ga", 0.8336, 0.9981, 0.527], ["Ga", 0.6651, 0.1663, 0.5265], ["Ga", 0.8328, 0.4995, 0.5272], ["Ga", 0.0008, 0.8345, 0.5267], ["Ga", 0.0018, 0.3362, 0.5268], ["N", 0.0, 0.5, 0.5139], ["N", 0.1667, 0.8333, 0.5139], ["N", 0.0, 0.0, 0.5139], ["N", 0.1667, 0.3333, 0.5139], ["N", 0.3333, 0.6667, 0.5139], ["N", 0.3333, 0.1667, 0.5139], ["N", 0.5, 0.5, 0.5139], ["N", 0.6667, 0.8333, 0.5139], ["N", 0.5, 0.0, 0.5139], ["N", 0.6667, 0.3333, 0.5139], ["N", 0.8333, 0.6667, 0.5139], ["N", 0.8333, 0.1667, 0.5139], ["Ga", 0.0, 0.5, 0.4734], ["Ga", 0.1667, 0.8333, 0.4734], ["Ga", 0.0, 0.0, 0.4734], ["Ga", 0.1667, 0.3333, 0.4734], ["Ga", 0.3333, 0.6667, 0.4734], ["Ga", 0.3333, 0.1667, 0.4734], ["Ga", 0.5, 0.5, 0.4734], ["Ga", 0.6667, 0.8333, 0.4734], ["Ga", 0.5, 0.0, 0.4734], ["Ga", 0.6667, 0.3333, 0.4734], ["Ga", 0.8333, 0.6667, 0.4734], ["Ga", 0.8333, 0.1667, 0.4734], ["N", 0.1667, 0.6667, 0.4601], ["N", 0.3333, 1.0, 0.4601], ["N", 0.1667, 0.1667, 0.4601], ["N", 0.3333, 0.5, 0.4601], ["N", 0.5, 0.8333, 0.4601], ["N", 0.5, 0.3333, 0.4601], ["N", 0.6667, 0.6667, 0.4601], ["N", 0.8333, 1.0, 0.4601], ["N", 0.6667, 0.1667, 0.4601], ["N", 0.8333, 0.5, 0.4601], ["N", 0.0, 0.8333, 0.4601], ["N", 1.0, 0.3333, 0.4601], ["Ga", 0.1667, 0.6667, 0.4196], ["Ga", 0.3333, 1.0, 0.4196], ["Ga", 0.1667, 0.1667, 0.4196], ["Ga", 0.3333, 0.5, 0.4196], ["Ga", 0.5, 0.8333, 0.4196], ["Ga", 0.5, 0.3333, 0.4196], ["Ga", 0.6667, 0.6667, 0.4196], ["Ga", 0.8333, 1.0, 0.4196], ["Ga", 0.6667, 0.1667, 0.4196], ["Ga", 0.8333, 0.5, 0.4196], ["Ga", 0.0, 0.8333, 0.4196], ["Ga", 1.0, 0.3333, 0.4196], ["N", 0.0, 0.5, 0.4063], ["N", 0.1667, 0.8333, 0.4063], ["N", 0.0, 0.0, 0.4063], ["N", 0.1667, 0.3333, 0.4063], ["N", 0.3333, 0.6667, 0.4063], ["N", 0.3333, 0.1667, 0.4063], ["N", 0.5, 0.5, 0.4063], ["N", 0.6667, 0.8333, 0.4063], ["N", 0.5, 0.0, 0.4063], ["N", 0.6667, 0.3333, 0.4063], ["N", 0.8333, 0.6667, 0.4063], ["N", 0.8333, 0.1667, 0.4063], ["Ga", 0.0, 0.5, 0.3658], ["Ga", 0.1667, 0.8333, 0.3658], ["Ga", 0.0, 0.0, 0.3658], ["Ga", 0.1667, 0.3333, 0.3658], ["Ga", 0.3333, 0.6667, 0.3658], ["Ga", 0.3333, 0.1667, 0.3658], ["Ga", 0.5, 0.5, 0.3658], ["Ga", 0.6667, 0.8333, 0.3658], ["Ga", 0.5, 0.0, 0.3658], ["Ga", 0.6667, 0.3333, 0.3658], ["Ga", 0.8333, 0.6667, 0.3658], ["Ga", 0.8333, 0.1667, 0.3658], ["N", 0.1667, 0.6667, 0.3526], ["N", 0.3333, 1.0, 0.3526], ["N", 0.1667, 0.1667, 0.3526], ["N", 0.3333, 0.5, 0.3526], ["N", 0.5, 0.8333, 0.3526], ["N", 0.5, 0.3333, 0.3526], ["N", 0.6667, 0.6667, 0.3526], ["N", 0.8333, 1.0, 0.3526], ["N", 0.6667, 0.1667, 0.3526], ["N", 0.8333, 0.5, 0.3526], ["N", 0.0, 0.8333, 0.3526], ["N", 1.0, 0.3333, 0.3526], ["H", 0.3333, 1.0, 0.3314], ["H", 0.1667, 0.1667, 0.3314], ["H", 0.3333, 0.5, 0.3314], ["H", 0.5, 0.8333, 0.3314], ["H", 0.6667, 0.6667, 0.3314], ["H", 0.6667, 0.1667, 0.3314], ["H", 0.8333, 0.5, 0.3314], ["H", 0.0, 0.8333, 0.3314], ["H", 1.0, 0.3333, 0.3314], ["Ga", 0.0033, 0.504, 0.9997], ["Ga", 0.1703, 0.8371, 0.9993], ["Ga", 0.997, 0.0123, 0.0016], ["Ga", 0.1671, 0.3378, 0.9995], ["Ga", 0.3343, 0.6685, 0.0031], ["Ga", 0.3389, 0.1696, 0.9996], ["Ga", 0.4985, 0.4994, 0.9969], ["Ga", 0.663, 0.8299, 0.0004], ["Ga", 0.5, 0.9973, 0.9993], ["Ga", 0.6795, 0.3326, 0.9973], ["Ga", 0.833, 0.6659, 0.9992], ["Ga", 0.8406, 0.1625, 0.0015], ["N", 0.1674, 0.6696, 0.0137], ["N", 0.3362, 0.0023, 0.0131], ["N", 0.1715, 0.172, 0.0128], ["N", 0.3348, 0.5001, 0.014], ["N", 0.4997, 0.8333, 0.0149], ["N", 0.5102, 0.3371, 0.0109], ["N", 0.6649, 0.6635, 0.0122], ["N", 0.8257, 0.9919, 0.0156], ["N", 0.6696, 0.162, 0.0125], ["N", 0.8363, 0.5026, 0.0133], ["N", 0.0005, 0.8404, 0.011], ["N", 0.0002, 0.3351, 0.0135], ["Ga", 0.1664, 0.6668, 0.0539], ["Ga", 0.3341, 0.0003, 0.0534], ["Ga", 0.1682, 0.1681, 0.0535], ["Ga", 0.3341, 0.4996, 0.0538], ["Ga", 0.5005, 0.834, 0.0543], ["Ga", 0.5026, 0.335, 0.0523], ["Ga", 0.6658, 0.6657, 0.0529], ["Ga", 0.8317, 0.9986, 0.055], ["Ga", 0.6666, 0.166, 0.0531], ["Ga", 0.8332, 0.4998, 0.0533], ["Ga", 0.9999, 0.8339, 0.0529], ["Ga", 0.0004, 0.334, 0.0537], ["N", 0.0, 0.5, 0.067], ["N", 0.1667, 0.8333, 0.067], ["N", 0.0, 0.0, 0.067], ["N", 0.1667, 0.3333, 0.067], ["N", 0.3333, 0.6667, 0.067], ["N", 0.3333, 0.1667, 0.067], ["N", 0.5, 0.5, 0.067], ["N", 0.6667, 0.8333, 0.067], ["N", 0.5, 0.0, 0.067], ["N", 0.6667, 0.3333, 0.067], ["N", 0.8333, 0.6667, 0.067], ["N", 0.8333, 0.1667, 0.067], ["Ga", 0.0, 0.5, 0.1075], ["Ga", 0.1667, 0.8333, 0.1075], ["Ga", 0.0, 0.0, 0.1075], ["Ga", 0.1667, 0.3333, 0.1075], ["Ga", 0.3333, 0.6667, 0.1075], ["Ga", 0.3333, 0.1667, 0.1075], ["Ga", 0.5, 0.5, 0.1075], ["Ga", 0.6667, 0.8333, 0.1075], ["Ga", 0.5, 0.0, 0.1075], ["Ga", 0.6667, 0.3333, 0.1075], ["Ga", 0.8333, 0.6667, 0.1075], ["Ga", 0.8333, 0.1667, 0.1075], ["N", 0.1667, 0.6667, 0.1208], ["N", 0.3333, 1.0, 0.1208], ["N", 0.1667, 0.1667, 0.1208], ["N", 0.3333, 0.5, 0.1208], ["N", 0.5, 0.8333, 0.1208], ["N", 0.5, 0.3333, 0.1208], ["N", 0.6667, 0.6667, 0.1208], ["N", 0.8333, 1.0, 0.1208], ["N", 0.6667, 0.1667, 0.1208], ["N", 0.8333, 0.5, 0.1208], ["N", 0.0, 0.8333, 0.1208], ["N", 1.0, 0.3333, 0.1208], ["Ga", 0.1667, 0.6667, 0.1613], ["Ga", 0.3333, 1.0, 0.1613], ["Ga", 0.1667, 0.1667, 0.1613], ["Ga", 0.3333, 0.5, 0.1613], ["Ga", 0.5, 0.8333, 0.1613], ["Ga", 0.5, 0.3333, 0.1613], ["Ga", 0.6667, 0.6667, 0.1613], ["Ga", 0.8333, 1.0, 0.1613], ["Ga", 0.6667, 0.1667, 0.1613], ["Ga", 0.8333, 0.5, 0.1613], ["Ga", 0.0, 0.8333, 0.1613], ["Ga", 1.0, 0.3333, 0.1613], ["N", 0.0, 0.5, 0.1746], ["N", 0.1667, 0.8333, 0.1746], ["N", 0.0, 0.0, 0.1746], ["N", 0.1667, 0.3333, 0.1746], ["N", 0.3333, 0.6667, 0.1746], ["N", 0.3333, 0.1667, 0.1746], ["N", 0.5, 0.5, 0.1746], ["N", 0.6667, 0.8333, 0.1746], ["N", 0.5, 0.0, 0.1746], ["N", 0.6667, 0.3333, 0.1746], ["N", 0.8333, 0.6667, 0.1746], ["N", 0.8333, 0.1667, 0.1746], ["Ga", 0.0, 0.5, 0.2151], ["Ga", 0.1667, 0.8333, 0.2151], ["Ga", 0.0, 0.0, 0.2151], ["Ga", 0.1667, 0.3333, 0.2151], ["Ga", 0.3333, 0.6667, 0.2151], ["Ga", 0.3333, 0.1667, 0.2151], ["Ga", 0.5, 0.5, 0.2151], ["Ga", 0.6667, 0.8333, 0.2151], ["Ga", 0.5, 0.0, 0.2151], ["Ga", 0.6667, 0.3333, 0.2151], ["Ga", 0.8333, 0.6667, 0.2151], ["Ga", 0.8333, 0.1667, 0.2151], ["N", 0.1667, 0.6667, 0.2283], ["N", 0.3333, 1.0, 0.2283], ["N", 0.1667, 0.1667, 0.2283], ["N", 0.3333, 0.5, 0.2283], ["N", 0.5, 0.8333, 0.2283], ["N", 0.5, 0.3333, 0.2283], ["N", 0.6667, 0.6667, 0.2283], ["N", 0.8333, 1.0, 0.2283], ["N", 0.6667, 0.1667, 0.2283], ["N", 0.8333, 0.5, 0.2283], ["N", 0.0, 0.8333, 0.2283], ["N", 1.0, 0.3333, 0.2283], ["H", 0.3333, 1.0, 0.2495], ["H", 0.1667, 0.1667, 0.2495], ["H", 0.3333, 0.5, 0.2495], ["H", 0.5, 0.8333, 0.2495], ["H", 0.6667, 0.6667, 0.2495], ["H", 0.6667, 0.1667, 0.2495], ["H", 0.8333, 0.5, 0.2495], ["H", 0.0, 0.8333, 0.2495], ["H", 1.0, 0.3333, 0.2495], ["O", 0.2134, 0.566, 0.6776], ["O", 0.0652, 0.0693, 0.8306], ["O", 0.3134, 0.2146, 0.6174], ["Si", 0.8518, 0.7711, 0.6797], ["O", 0.8032, 0.1199, 0.8018], ["O", 0.343, 0.4285, 0.6584], ["O", 0.4227, 0.3202, 0.7535], ["O", 0.2209, 0.5781, 0.743], ["Ti", 0.0037, 0.1744, 0.9371], ["O", 0.9149, 0.3183, 0.7589], ["O", 0.427, 0.268, 0.9114], ["O", 0.386, 0.8667, 0.8123], ["Si", 0.9181, 0.8651, 0.9077], ["O", 0.8513, 0.319, 0.846], ["Ti", 0.2985, 0.3417, 0.6915], ["O", 0.4386, 0.486, 0.7132], ["O", 0.6498, 0.9394, 0.6721], ["O", 0.2506, 0.8444, 0.8531], ["O", 0.2965, 0.1917, 0.7075], ["O", 0.2277, 0.7478, 0.9124], ["O", 0.5489, 0.5945, 0.8297], ["O", 0.8665, 0.4645, 0.8033], ["O", 0.1782, 0.849, 0.619], ["O", 0.1717, 0.1932, 0.9278], ["O", 0.3186, 0.3266, 0.823], ["Ti", 0.1354, 0.493, 0.7111], ["O", 0.9162, 0.9348, 0.6742], ["Si", 0.2999, 0.1603, 0.9315], ["O", 0.4863, 0.9567, 0.9621], ["O", 0.3081, 0.8028, 0.6584], ["O", 0.7819, 0.7059, 0.9098], ["Si", 0.234, 0.1639, 0.835], ["O", 0.74, 0.3087, 0.9629], ["O", 0.4868, 0.809, 0.9175], ["O", 0.8706, 0.5684, 0.7526], ["O", 0.0416, 0.0237, 0.6182], ["O", 0.4581, 0.9562, 0.6166], ["Si", 0.0183, 0.0169, 0.7534], ["Si", 0.7025, 0.0943, 0.6849], ["O", 0.998, 0.1288, 0.7722], ["Si", 0.4847, 0.426, 0.8307], ["O", 0.6395, 0.8245, 0.8004], ["O", 0.4676, 0.1274, 0.8701], ["Si", 0.312, 0.66, 0.6518], ["O", 0.3129, 0.0876, 0.8213], ["O", 0.5159, 0.3846, 0.8609], ["O", 0.5426, 0.5279, 0.6165], ["Ti", 0.7719, 0.1346, 0.839], ["O", 0.1201, 0.2915, 0.6169], ["Si", 0.3309, 0.6334, 0.7703], ["O", 0.252, 0.0032, 0.9194], ["O", 0.5897, 0.0401, 0.8349], ["Si", 0.6361, 0.8212, 0.6514], ["O", 0.4314, 0.1008, 0.7358], ["Si", 0.9331, 0.9745, 0.8514], ["O", 0.182, 0.3888, 0.9622], ["O", 0.5576, 0.3875, 0.6658], ["Ti", 0.9967, 0.111, 0.6887], ["Si", 0.3264, 0.516, 0.9497], ["O", 0.0303, 0.3507, 0.8061], ["O", 0.3424, 0.6784, 0.8697], ["Si", 0.6873, 0.7318, 0.8175], ["O", 0.6987, 0.7166, 0.6633], ["Si", 0.82, 0.6869, 0.7435], ["O", 0.8498, 0.4953, 0.9216], ["Si", 0.5909, 0.1391, 0.7411], ["O", 0.5746, 0.3942, 0.8071], ["Si", 0.8788, 0.3953, 0.944], ["O", 0.681, 0.8648, 0.6202], ["O", 0.8717, 0.1673, 0.6833], ["Ti", 0.3945, 0.0034, 0.8406], ["Si", 0.9386, 0.2283, 0.7839], ["O", 0.989, 0.5413, 0.6193], ["Si", 0.1585, 0.1779, 0.6293], ["O", 0.3663, 0.6762, 0.9637], ["O", 0.9441, 0.706, 0.6686], ["O", 0.8163, 0.7151, 0.7112], ["O", 0.647, 0.0807, 0.7163], ["O", 0.6529, 0.577, 0.7518], ["Si", 0.9639, 0.4305, 0.8243], ["O", 0.475, 0.6918, 0.6554], ["O", 0.348, 0.1724, 0.9626], ["Ti", 0.9975, 0.6937, 0.6334], ["O", 0.9101, 0.9876, 0.9236], ["Si", 0.508, 0.8323, 0.9509], ["O", 0.9836, 0.9201, 0.8776], ["O", 0.6932, 0.3136, 0.7413], ["O", 0.1835, 0.0624, 0.7546], ["O", 0.7711, 0.6648, 0.8003], ["O", 0.3655, 0.0639, 0.6533], ["Ti", 0.5362, 0.2283, 0.6491], ["Si", 0.3376, 0.6949, 0.9031], ["Ti", 0.5278, 0.5241, 0.652], ["O", 0.0077, 0.5096, 0.9623], ["O", 0.9551, 0.4597, 0.7142], ["O", 0.2698, 0.6121, 0.801], ["O", 0.8612, 0.0652, 0.8598], ["Si", 0.8628, 0.4136, 0.7421], ["O", 0.8148, 0.6445, 0.9618], ["Si", 0.4234, 0.2407, 0.8787], ["O", 0.9218, 0.2851, 0.9296], ["Ti", 0.5449, 0.9202, 0.792], ["O", 0.0107, 0.7882, 0.922], ["O", 0.6134, 0.279, 0.6161], ["Ti", 0.7359, 0.4982, 0.7899], ["Ti", 0.2645, 0.6995, 0.8366], ["O", 0.1488, 0.1806, 0.6636], ["O", 0.9603, 0.1255, 0.9731], ["O", 0.2789, 0.6197, 0.6197], ["O", 0.1365, 0.3265, 0.7066], ["Si", 0.3312, 0.1669, 0.7389], ["O", 0.4439, 0.797, 0.7643], ["O", 0.8108, 0.8315, 0.8381], ["Si", 0.183, 0.844, 0.93], ["O", 0.4571, 0.4994, 0.9595], ["O", 0.917, 0.8426, 0.7576], ["Si", 0.3311, 0.9244, 0.6369], ["O", 0.8664, 0.7029, 0.6154], ["O", 0.0795, 0.5681, 0.8392], ["Si", 0.4796, 0.4832, 0.7456], ["O", 0.6531, 0.1829, 0.6669], ["O", 0.2615, 0.18, 0.8681], ["O", 0.4106, 0.543, 0.7664], ["O", 0.3024, 0.5451, 0.9176], ["O", 0.1787, 0.8254, 0.9623], ["O", 0.5983, 0.0767, 0.7703], ["O", 0.6469, 0.8395, 0.9628], ["Si", 0.8494, 0.6356, 0.9305], ["O", 0.9803, 0.0439, 0.7228]]}, "structure_after_r2scan": {"lattice_angstrom": [[9.567, 5.524, 0.0], [-9.567, 5.524, 0.0], [0.0, 0.0, 48.301]], "sites_fractional": [["Ga", 0.9977, 0.5055, 0.5822], ["Ga", 0.1697, 0.84, 0.5797], ["Ga", 0.0045, 0.0024, 0.5815], ["Ga", 0.1647, 0.3327, 0.5815], ["Ga", 0.328, 0.6626, 0.5834], ["Ga", 0.3311, 0.174, 0.5808], ["Ga", 0.5013, 0.5013, 0.58], ["Ga", 0.6651, 0.8337, 0.583], ["Ga", 0.496, 0.9963, 0.5805], ["Ga", 0.6609, 0.3306, 0.581], ["Ga", 0.8323, 0.6687, 0.5791], ["Ga", 0.8346, 0.1681, 0.575], ["N", 0.1666, 0.6696, 0.5681], ["N", 0.3346, 0.0068, 0.5676], ["N", 0.1644, 0.1688, 0.5659], ["N", 0.332, 0.4998, 0.5685], ["N", 0.4972, 0.8285, 0.5686], ["N", 0.4995, 0.335, 0.5668], ["N", 0.6673, 0.6718, 0.5674], ["N", 0.8334, 0.9994, 0.5686], ["N", 0.6647, 0.1634, 0.5676], ["N", 0.8282, 0.4974, 0.5679], ["N", 0.0022, 0.8363, 0.5668], ["N", 0.9993, 0.3395, 0.5683], ["Ga", 0.1673, 0.6672, 0.5276], ["Ga", 0.3331, 0.0014, 0.5272], ["Ga", 0.1666, 0.1669, 0.5268], ["Ga", 0.3332, 0.5002, 0.5278], ["Ga", 0.4993, 0.8315, 0.528], ["Ga", 0.4994, 0.3333, 0.527], ["Ga", 0.6667, 0.6676, 0.5272], ["Ga", 0.8335, 0.9979, 0.5271], ["Ga", 0.6649, 0.1662, 0.5266], ["Ga", 0.8327, 0.4995, 0.5274], ["Ga", 0.0009, 0.8343, 0.5269], ["Ga", 0.002, 0.336, 0.5269], ["N", 0.0, 0.5, 0.5139], ["N", 0.1667, 0.8333, 0.5139], ["N", 0.0, 0.0, 0.5139], ["N", 0.1667, 0.3333, 0.5139], ["N", 0.3333, 0.6667, 0.5139], ["N", 0.3333, 0.1667, 0.5139], ["N", 0.5, 0.5, 0.5139], ["N", 0.6667, 0.8333, 0.5139], ["N", 0.5, 0.0, 0.5139], ["N", 0.6667, 0.3333, 0.5139], ["N", 0.8333, 0.6667, 0.5139], ["N", 0.8333, 0.1667, 0.5139], ["Ga", 0.0, 0.5, 0.4734], ["Ga", 0.1667, 0.8333, 0.4734], ["Ga", 0.0, 0.0, 0.4734], ["Ga", 0.1667, 0.3333, 0.4734], ["Ga", 0.3333, 0.6667, 0.4734], ["Ga", 0.3333, 0.1667, 0.4734], ["Ga", 0.5, 0.5, 0.4734], ["Ga", 0.6667, 0.8333, 0.4734], ["Ga", 0.5, 0.0, 0.4734], ["Ga", 0.6667, 0.3333, 0.4734], ["Ga", 0.8333, 0.6667, 0.4734], ["Ga", 0.8333, 0.1667, 0.4734], ["N", 0.1667, 0.6667, 0.4601], ["N", 0.3333, 1.0, 0.4601], ["N", 0.1667, 0.1667, 0.4601], ["N", 0.3333, 0.5, 0.4601], ["N", 0.5, 0.8333, 0.4601], ["N", 0.5, 0.3333, 0.4601], ["N", 0.6667, 0.6667, 0.4601], ["N", 0.8333, 1.0, 0.4601], ["N", 0.6667, 0.1667, 0.4601], ["N", 0.8333, 0.5, 0.4601], ["N", 0.0, 0.8333, 0.4601], ["N", 1.0, 0.3333, 0.4601], ["Ga", 0.1667, 0.6667, 0.4196], ["Ga", 0.3333, 1.0, 0.4196], ["Ga", 0.1667, 0.1667, 0.4196], ["Ga", 0.3333, 0.5, 0.4196], ["Ga", 0.5, 0.8333, 0.4196], ["Ga", 0.5, 0.3333, 0.4196], ["Ga", 0.6667, 0.6667, 0.4196], ["Ga", 0.8333, 1.0, 0.4196], ["Ga", 0.6667, 0.1667, 0.4196], ["Ga", 0.8333, 0.5, 0.4196], ["Ga", 0.0, 0.8333, 0.4196], ["Ga", 1.0, 0.3333, 0.4196], ["N", 0.0, 0.5, 0.4063], ["N", 0.1667, 0.8333, 0.4063], ["N", 0.0, 0.0, 0.4063], ["N", 0.1667, 0.3333, 0.4063], ["N", 0.3333, 0.6667, 0.4063], ["N", 0.3333, 0.1667, 0.4063], ["N", 0.5, 0.5, 0.4063], ["N", 0.6667, 0.8333, 0.4063], ["N", 0.5, 0.0, 0.4063], ["N", 0.6667, 0.3333, 0.4063], ["N", 0.8333, 0.6667, 0.4063], ["N", 0.8333, 0.1667, 0.4063], ["Ga", 0.0, 0.5, 0.3658], ["Ga", 0.1667, 0.8333, 0.3658], ["Ga", 0.0, 0.0, 0.3658], ["Ga", 0.1667, 0.3333, 0.3658], ["Ga", 0.3333, 0.6667, 0.3658], ["Ga", 0.3333, 0.1667, 0.3658], ["Ga", 0.5, 0.5, 0.3658], ["Ga", 0.6667, 0.8333, 0.3658], ["Ga", 0.5, 0.0, 0.3658], ["Ga", 0.6667, 0.3333, 0.3658], ["Ga", 0.8333, 0.6667, 0.3658], ["Ga", 0.8333, 0.1667, 0.3658], ["N", 0.1667, 0.6667, 0.3526], ["N", 0.3333, 1.0, 0.3526], ["N", 0.1667, 0.1667, 0.3526], ["N", 0.3333, 0.5, 0.3526], ["N", 0.5, 0.8333, 0.3526], ["N", 0.5, 0.3333, 0.3526], ["N", 0.6667, 0.6667, 0.3526], ["N", 0.8333, 1.0, 0.3526], ["N", 0.6667, 0.1667, 0.3526], ["N", 0.8333, 0.5, 0.3526], ["N", 0.0, 0.8333, 0.3526], ["N", 1.0, 0.3333, 0.3526], ["H", 0.3333, 1.0, 0.3314], ["H", 0.1667, 0.1667, 0.3314], ["H", 0.3333, 0.5, 0.3314], ["H", 0.5, 0.8333, 0.3314], ["H", 0.6667, 0.6667, 0.3314], ["H", 0.6667, 0.1667, 0.3314], ["H", 0.8333, 0.5, 0.3314], ["H", 0.0, 0.8333, 0.3314], ["H", 1.0, 0.3333, 0.3314], ["Ga", 0.0025, 0.5012, 0.9997], ["Ga", 0.1691, 0.8344, 0.9995], ["Ga", 0.9967, 0.0106, 0.0016], ["Ga", 0.1666, 0.3354, 0.9997], ["Ga", 0.3336, 0.6661, 0.0031], ["Ga", 0.3372, 0.1668, 1.0], ["Ga", 0.4986, 0.4977, 0.9974], ["Ga", 0.6626, 0.829, 0.0003], ["Ga", 0.4981, 0.9945, 0.9993], ["Ga", 0.6792, 0.3297, 0.9978], ["Ga", 0.8317, 0.663, 0.9995], ["Ga", 0.8381, 0.1615, 0.0015], ["N", 0.1667, 0.667, 0.0137], ["N", 0.3348, 0.9994, 0.0132], ["N", 0.171, 0.1702, 0.0131], ["N", 0.3349, 0.4987, 0.0142], ["N", 0.4989, 0.8312, 0.0148], ["N", 0.5094, 0.3347, 0.0109], ["N", 0.6648, 0.6628, 0.0123], ["N", 0.8253, 0.9917, 0.0154], ["N", 0.667, 0.1588, 0.0129], ["N", 0.8361, 0.5002, 0.0135], ["N", 0.9995, 0.8382, 0.0109], ["N", 0.9994, 0.3322, 0.0135], ["Ga", 0.1663, 0.6665, 0.0538], ["Ga", 0.3339, 0.9998, 0.0534], ["Ga", 0.168, 0.1679, 0.0536], ["Ga", 0.334, 0.4995, 0.0539], ["Ga", 0.5004, 0.8338, 0.0543], ["Ga", 0.5024, 0.3346, 0.0523], ["Ga", 0.6658, 0.6657, 0.0529], ["Ga", 0.8316, 0.9986, 0.0549], ["Ga", 0.6661, 0.1654, 0.0533], ["Ga", 0.8333, 0.4995, 0.0534], ["Ga", 0.9997, 0.8337, 0.0528], ["Ga", 0.0003, 0.3337, 0.0537], ["N", 0.0, 0.5, 0.067], ["N", 0.1667, 0.8333, 0.067], ["N", 0.0, 0.0, 0.067], ["N", 0.1667, 0.3333, 0.067], ["N", 0.3333, 0.6667, 0.067], ["N", 0.3333, 0.1667, 0.067], ["N", 0.5, 0.5, 0.067], ["N", 0.6667, 0.8333, 0.067], ["N", 0.5, 0.0, 0.067], ["N", 0.6667, 0.3333, 0.067], ["N", 0.8333, 0.6667, 0.067], ["N", 0.8333, 0.1667, 0.067], ["Ga", 0.0, 0.5, 0.1075], ["Ga", 0.1667, 0.8333, 0.1075], ["Ga", 0.0, 0.0, 0.1075], ["Ga", 0.1667, 0.3333, 0.1075], ["Ga", 0.3333, 0.6667, 0.1075], ["Ga", 0.3333, 0.1667, 0.1075], ["Ga", 0.5, 0.5, 0.1075], ["Ga", 0.6667, 0.8333, 0.1075], ["Ga", 0.5, 0.0, 0.1075], ["Ga", 0.6667, 0.3333, 0.1075], ["Ga", 0.8333, 0.6667, 0.1075], ["Ga", 0.8333, 0.1667, 0.1075], ["N", 0.1667, 0.6667, 0.1208], ["N", 0.3333, 1.0, 0.1208], ["N", 0.1667, 0.1667, 0.1208], ["N", 0.3333, 0.5, 0.1208], ["N", 0.5, 0.8333, 0.1208], ["N", 0.5, 0.3333, 0.1208], ["N", 0.6667, 0.6667, 0.1208], ["N", 0.8333, 1.0, 0.1208], ["N", 0.6667, 0.1667, 0.1208], ["N", 0.8333, 0.5, 0.1208], ["N", 0.0, 0.8333, 0.1208], ["N", 1.0, 0.3333, 0.1208], ["Ga", 0.1667, 0.6667, 0.1613], ["Ga", 0.3333, 1.0, 0.1613], ["Ga", 0.1667, 0.1667, 0.1613], ["Ga", 0.3333, 0.5, 0.1613], ["Ga", 0.5, 0.8333, 0.1613], ["Ga", 0.5, 0.3333, 0.1613], ["Ga", 0.6667, 0.6667, 0.1613], ["Ga", 0.8333, 1.0, 0.1613], ["Ga", 0.6667, 0.1667, 0.1613], ["Ga", 0.8333, 0.5, 0.1613], ["Ga", 0.0, 0.8333, 0.1613], ["Ga", 1.0, 0.3333, 0.1613], ["N", 0.0, 0.5, 0.1746], ["N", 0.1667, 0.8333, 0.1746], ["N", 0.0, 0.0, 0.1746], ["N", 0.1667, 0.3333, 0.1746], ["N", 0.3333, 0.6667, 0.1746], ["N", 0.3333, 0.1667, 0.1746], ["N", 0.5, 0.5, 0.1746], ["N", 0.6667, 0.8333, 0.1746], ["N", 0.5, 0.0, 0.1746], ["N", 0.6667, 0.3333, 0.1746], ["N", 0.8333, 0.6667, 0.1746], ["N", 0.8333, 0.1667, 0.1746], ["Ga", 0.0, 0.5, 0.2151], ["Ga", 0.1667, 0.8333, 0.2151], ["Ga", 0.0, 0.0, 0.2151], ["Ga", 0.1667, 0.3333, 0.2151], ["Ga", 0.3333, 0.6667, 0.2151], ["Ga", 0.3333, 0.1667, 0.2151], ["Ga", 0.5, 0.5, 0.2151], ["Ga", 0.6667, 0.8333, 0.2151], ["Ga", 0.5, 0.0, 0.2151], ["Ga", 0.6667, 0.3333, 0.2151], ["Ga", 0.8333, 0.6667, 0.2151], ["Ga", 0.8333, 0.1667, 0.2151], ["N", 0.1667, 0.6667, 0.2283], ["N", 0.3333, 1.0, 0.2283], ["N", 0.1667, 0.1667, 0.2283], ["N", 0.3333, 0.5, 0.2283], ["N", 0.5, 0.8333, 0.2283], ["N", 0.5, 0.3333, 0.2283], ["N", 0.6667, 0.6667, 0.2283], ["N", 0.8333, 1.0, 0.2283], ["N", 0.6667, 0.1667, 0.2283], ["N", 0.8333, 0.5, 0.2283], ["N", 0.0, 0.8333, 0.2283], ["N", 1.0, 0.3333, 0.2283], ["H", 0.3333, 1.0, 0.2495], ["H", 0.1667, 0.1667, 0.2495], ["H", 0.3333, 0.5, 0.2495], ["H", 0.5, 0.8333, 0.2495], ["H", 0.6667, 0.6667, 0.2495], ["H", 0.6667, 0.1667, 0.2495], ["H", 0.8333, 0.5, 0.2495], ["H", 0.0, 0.8333, 0.2495], ["H", 1.0, 0.3333, 0.2495], ["O", 0.2147, 0.5585, 0.678], ["O", 0.064, 0.0579, 0.832], ["O", 0.3127, 0.1997, 0.6178], ["Si", 0.8519, 0.7561, 0.6805], ["O", 0.8163, 0.1068, 0.8034], ["O", 0.3467, 0.4222, 0.6593], ["O", 0.425, 0.3045, 0.7548], ["O", 0.2211, 0.554, 0.744], ["Ti", 0.9999, 0.161, 0.9365], ["O", 0.9222, 0.2987, 0.7593], ["O", 0.4274, 0.2476, 0.9121], ["O", 0.3775, 0.8494, 0.8113], ["Si", 0.912, 0.8485, 0.9079], ["O", 0.8541, 0.3042, 0.8454], ["Ti", 0.3081, 0.3261, 0.6917], ["O", 0.448, 0.4691, 0.7135], ["O", 0.6548, 0.9313, 0.6734], ["O", 0.253, 0.8324, 0.8533], ["O", 0.299, 0.1735, 0.7086], ["O", 0.22, 0.7317, 0.9127], ["O", 0.5512, 0.5791, 0.8313], ["O", 0.8586, 0.4381, 0.8011], ["O", 0.1809, 0.8465, 0.62], ["O", 0.1708, 0.1845, 0.9276], ["O", 0.3177, 0.3132, 0.8249], ["Ti", 0.1396, 0.477, 0.7113], ["O", 0.9263, 0.9209, 0.6754], ["Si", 0.2945, 0.1453, 0.9316], ["O", 0.4827, 0.9509, 0.9622], ["O", 0.3122, 0.7984, 0.6589], ["O", 0.7744, 0.6907, 0.9104], ["Si", 0.233, 0.1491, 0.8359], ["O", 0.7439, 0.2983, 0.9644], ["O", 0.4813, 0.8026, 0.9173], ["O", 0.8868, 0.5607, 0.7523], ["O", 0.0373, 0.0204, 0.6185], ["O", 0.4619, 0.9593, 0.6171], ["Si", 0.0261, 0.0018, 0.7543], ["Si", 0.7134, 0.0883, 0.6858], ["O", 0.0092, 0.1142, 0.7737], ["Si", 0.4842, 0.4105, 0.8322], ["O", 0.6343, 0.8031, 0.8004], ["O", 0.4718, 0.1121, 0.8696], ["Si", 0.314, 0.6543, 0.6524], ["O", 0.3101, 0.0732, 0.8214], ["O", 0.5157, 0.3689, 0.8623], ["O", 0.5438, 0.5192, 0.6169], ["Ti", 0.7699, 0.1176, 0.8392], ["O", 0.1303, 0.2917, 0.6179], ["Si", 0.3352, 0.6154, 0.7705], ["O", 0.243, 0.9874, 0.9196], ["O", 0.5869, 0.0192, 0.833], ["Si", 0.6363, 0.8119, 0.6523], ["O", 0.4422, 0.0908, 0.7376], ["Si", 0.9293, 0.9575, 0.8515], ["O", 0.1845, 0.3846, 0.9627], ["O", 0.5543, 0.3744, 0.667], ["Ti", 0.0059, 0.0975, 0.6895], ["Si", 0.3278, 0.5106, 0.95], ["O", 0.0382, 0.3425, 0.806], ["O", 0.3347, 0.6619, 0.8697], ["Si", 0.6864, 0.7123, 0.8172], ["O", 0.6998, 0.7079, 0.6644], ["Si", 0.8296, 0.672, 0.744], ["O", 0.8432, 0.4804, 0.9221], ["Si", 0.6016, 0.1296, 0.743], ["O", 0.5717, 0.3751, 0.8086], ["Si", 0.8786, 0.3846, 0.9443], ["O", 0.6776, 0.8543, 0.621], ["O", 0.8817, 0.155, 0.6842], ["Ti", 0.3947, 0.9894, 0.8399], ["Si", 0.9486, 0.2138, 0.7847], ["O", 0.9918, 0.5366, 0.6196], ["Si", 0.1611, 0.1715, 0.6295], ["O", 0.3659, 0.671, 0.9637], ["O", 0.9376, 0.684, 0.6693], ["O", 0.8159, 0.7031, 0.7122], ["O", 0.6622, 0.0804, 0.7175], ["O", 0.6606, 0.5533, 0.7521], ["Si", 0.9618, 0.4158, 0.823], ["O", 0.4758, 0.6841, 0.6571], ["O", 0.3375, 0.156, 0.963], ["Ti", 0.9993, 0.6874, 0.6339], ["O", 0.9078, 0.9722, 0.9241], ["Si", 0.5049, 0.8273, 0.9506], ["O", 0.9776, 0.9008, 0.8778], ["O", 0.7018, 0.305, 0.7457], ["O", 0.1905, 0.0444, 0.7557], ["O", 0.7649, 0.6403, 0.7999], ["O", 0.3728, 0.0596, 0.6552], ["Ti", 0.5455, 0.2207, 0.65], ["Si", 0.3333, 0.6838, 0.9031], ["Ti", 0.5295, 0.5139, 0.6525], ["O", 0.0074, 0.5016, 0.9622], ["O", 0.958, 0.4381, 0.7151], ["O", 0.2808, 0.5956, 0.8018], ["O", 0.8532, 0.0436, 0.8608], ["Si", 0.8734, 0.4008, 0.7441], ["O", 0.8091, 0.6298, 0.9624], ["Si", 0.4244, 0.222, 0.8793], ["O", 0.9201, 0.2742, 0.9299], ["Ti", 0.5387, 0.8982, 0.7922], ["O", 0.0034, 0.7719, 0.9226], ["O", 0.6225, 0.2805, 0.6172], ["Ti", 0.7248, 0.4718, 0.7888], ["Ti", 0.2615, 0.6842, 0.8362], ["O", 0.1565, 0.1699, 0.6638], ["O", 0.9627, 0.1188, 0.9726], ["O", 0.2848, 0.6179, 0.6201], ["O", 0.1489, 0.3155, 0.7069], ["Si", 0.3368, 0.1511, 0.7399], ["O", 0.4403, 0.78, 0.7637], ["O", 0.8122, 0.816, 0.8369], ["Si", 0.1759, 0.8287, 0.9303], ["O", 0.459, 0.4957, 0.96], ["O", 0.9233, 0.8276, 0.7585], ["Si", 0.334, 0.9212, 0.6377], ["O", 0.8697, 0.7, 0.6161], ["O", 0.0732, 0.5607, 0.8367], ["Si", 0.4869, 0.467, 0.7458], ["O", 0.6648, 0.1787, 0.6679], ["O", 0.2622, 0.1602, 0.869], ["O", 0.4244, 0.5345, 0.7664], ["O", 0.3037, 0.5368, 0.9178], ["O", 0.1742, 0.8131, 0.9627], ["O", 0.6073, 0.0605, 0.7715], ["O", 0.6449, 0.8369, 0.9626], ["Si", 0.8421, 0.6203, 0.9311], ["O", 0.989, 0.0345, 0.7241]]}, "definitions": "The barrier for holes is the channel's valence edge less the insulator's, and that for electrons is the insulator's conduction edge less the channel's. By our own rule, the glass's valence edge passes over one filled level for every 20 anions, which in oxides usually puts it 0.2 to 0.7 eV under the highest, and with nitrogen can put it further. Its conduction edge passes over up to as many empty levels that are spread over fewer than ten atoms.", "run_times": ["r²SCAN and HSE06 on the channel's crystal (4 atoms): 11 s on 16 vCPUs (Intel Xeon).", "melt, quench and vibrations of the glass with PET-MAD, 6 runs (111 atoms): 951 to 2,157 s each on 4 vCPUs (AMD EPYC, Intel Xeon).", "r²SCAN relaxation of the glass in the DFT code, 6 runs (111 atoms): 108 to 285 s each on 16 vCPUs (AMD EPYC).", "levels of the glass in the DFT code, once with HSE06 and twice with dielectric-dependent PBE0, 6 runs (111 atoms): 272 to 908 s each on 16 vCPUs (AMD EPYC, Intel Xeon).", "melt and quench of the insulator on the channel with PET-MAD, 10 runs (297 atoms): 1,196 to 1,668 s each on 16 vCPUs (AMD EPYC).", "r²SCAN relaxation of the stack in the DFT code, 10 runs (387 atoms): 305 to 554 s each on 16 vCPUs (AMD EPYC)."]}